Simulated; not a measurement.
{"formula": "C10H13ClN2O3S", "space_group": "P2_1", "property": "refractive index and optical absorption", "method": {"name": "r²SCAN+rVV10 by independent particles, moved to HSE06's gap, without excitons, local fields, phonons or spin–orbit coupling", "program": "dft", "known_error": "In our tests on three crystals of molecules or rare-gas atoms the refractive index was 6 to 9% too high, partly because their relaxed cells are denser than the measured ones."}, "notes": ["Local fields, which are strong in a molecule or a molecular ion, would lower the index most along its bonds, and can halve the birefringence, though they hardly changed a carbonate's.", "The onsets rest on HSE06's gap, which is too narrow in such crystals, and leave out excitons, which lower a real edge and so take back much of that error, or reverse it. In our two tests, that gap lay 0.3 and 0.4 eV above the measured edge of absorption.", "Coordinates of k are in the reciprocal axes of the conventional cell.", "The remaining notes are on the crystal's structure and ground state.", "In a crystal of molecules, the gap in r²SCAN+rVV10 was typically 35 to 45% narrower than by G₀W₀ in our tests."], "values": {"refractive_index_at_long_wavelengths": 1.69, "electronic_permittivity": 2.86, "refractive_index_at_589_nm": 1.72, "refractive_index_at_589_nm_by_polarisation": {"at 44° from a": 1.63, "along b": 1.74, "at 34° from c": 1.8}, "birefringence_at_long_wavelengths": 0.151, "birefringence_at_589_nm": 0.175, "abbe_number": 31, "onset_of_direct_absorption_at_1_per_μm_eV": 4.94, "onset_above_band_gap_eV": 0.17, "onset_of_direct_absorption_at_10_per_μm_eV": 4.98, "direct_absorption_at_589_nm_per_μm": 0, "efficiency_of_an_ideal_solar_cell_0.5_μm_thick_by_direct_absorption_percent": 0.0}, "structure": {"cell": {"a": 5.823, "b": 8.805, "c": 11.772, "beta": 99.4}, "sites": [["C", "2a", 0.0136, 0, 0.3753], ["C", "2a", 0.0485, 0.8851, 0.2987], ["C", "2a", 0.0749, 0.4044, 0.9907], ["C", "2a", 0.0694, 0.2474, 0.7036], ["C", "2a", 0.1438, 0.4778, 0.5498], ["C", "2a", 0.2277, 0.2253, 0.6289], ["C", "2a", 0.264, 0.3411, 0.5538], ["C", "2a", 0.2211, 0.8297, 0.7749], ["C", "2a", 0.3691, 0.4202, 0.1635], ["C", "2a", 0.3905, 0.9057, 0.8705], ["H", "2a", 0.0398, 0.1593, 0.7637], ["H", "2a", 0.1104, 0.1051, 0.3765], ["H", "2a", 0.1107, 0.1006, 0.0683], ["H", "2a", 0.0518, 0.8113, 0.8007], ["H", "2a", 0.1752, 0.5658, 0.49], ["H", "2a", 0.1749, 0.6018, 0.0751], ["H", "2a", 0.1921, 0.8984, 0.6963], ["H", "2a", 0.324, 0.1201, 0.6294], ["H", "2a", 0.3089, 0.308, 0.1849], ["H", "2a", 0.2882, 0.7196, 0.7532], ["H", "2a", 0.3762, 0.4916, 0.2398], ["H", "2a", 0.3294, 0.0185, 0.8909], ["H", "2a", 0.4061, 0.8379, 0.9493], ["O", "2a", 0.0952, 0.2654, 0.98], ["O", "2a", 0.3409, 0.7748, 0.1759], ["O", "2a", 0.3952, 0.0414, 0.245], ["N", "2a", 0.0838, 0.9881, 0.086], ["N", "2a", 0.1973, 0.4875, 0.0745], ["S", "2a", 0.2443, 0.9181, 0.2021], ["Cl", "2a", 0.4662, 0.3143, 0.4626]], "relaxed_in": "r²SCAN+rVV10", "starting_structure": "a measured one from the Crystallography Open Database"}, "ground_state": {"method": "r²SCAN+rVV10", "program": "dft", "energy_above_hull_meV_per_atom": 232, "magnetic_order": "none"}, "notes_on_the_results": {"notes": ["Every transition is moved up by 0.93 eV, which makes the least direct gap 4.94 eV, as in HSE06. The band gap in HSE06 is 4.77 eV, and without phonons nothing is absorbed between the two.", "The transition across r²SCAN+rVV10's least direct gap, at the zone-boundary point k = (0.5, 0, 0), is weak: its Kane energy 2|p|²/m is 0.06 eV, as a mean over polarisations. The first transition at that point whose mean Kane energy is 1 eV or more lies 0.55 eV higher. But absorption is strong just above that gap, so the transition across the least direct gap doesn't describe the edge.", "Some polarisation reaches 1 per μm at 4.94 eV, and at 5.37 eV all of them do, a spread of 0.42 eV. The first polarisation lies at 20° from c and the last at 45° from c, 65° apart.", "Up to 12 eV, the mean ε₂, smoothed by 0.1 eV, has 6 peaks, of which the lowest in energy and the most prominent are 1.8 at 5.1 eV, 3.3 at 5.5 eV, 1.5 at 7.0 eV and 3.1 at 10.7 eV.", "The remaining notes are on the crystal's structure and ground state.", "Its volume ends 8% smaller than in the measured structure from which it began. The calculation leaves out thermal and zero-point expansion."]}, "run_times": {"this_property": ["HSE06 single point with band energies (60 atoms, 18 k-points, bands at 6 k-points): 83 s on 32 vCPUs (Intel Xeon).", "r²SCAN+rVV10 single point with independent-particle optics (60 atoms, 36 k-points, 239 bands, k·p interpolation between the k-points): 92 s on 16 vCPUs (Intel Xeon).", "r²SCAN+rVV10 single point with independent-particle optics (60 atoms, 36 k-points, 1 k-point for the optics, 91 empty bands): 60 s on 16 vCPUs (Intel Xeon).", "Together these used 85 vCPU-minutes."]}}